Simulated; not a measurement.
{"formula": "La8RhGe5", "space_group": "I-4", "property": "magnetic ground state among collinear orders", "method": {"name": "r²SCAN", "program": "dft", "known_error": "On metals with no moment on V to Ni or in an f shell in our tests, it told rightly whether a magnet has a net moment or is an antiferromagnet in 4 of 7, gave moments to 7 of 18 that have no magnetic order, and made weak magnets' moments several times too large. Its competing phases and elements may have used any of our builds. Put on one zero, their energies agreed within 0.13 meV per atom in nine of ten, but about one magnetic run in fifty ended in another state."}, "notes": ["The polarisation is averaged over about 0.1 eV.", "This is the lowest state found from two collinear starts."], "caution": "Some of these results are doubtful; see the notes after them.", "values": {"magnetic_order": "ferromagnetic", "kind_of_order_is_decided_in_this_method": false, "net_moment_μB_per_formula_unit": 0.58, "magnetisation_T": 0.017, "spin_polarisation_at_fermi_level_percent": 1}, "structure": {"cell": {"a": 9.267, "c": 9.494}, "sites": [["La", "8g", 0.0624, 0.3002, 0.9437], ["La", "8g", 0.0668, 0.1838, 0.3161], ["Rh", "2a", 0, 0, 0], ["Ge", "2c", 0, 0.5, 0.25], ["Ge", "8g", 0.1205, 0.251, 0.6257]], "relaxed_in": "r²SCAN", "starting_structure": "a calculated one from the Alexandria database"}, "ground_state": {"method": "r²SCAN", "program": "dft", "energy_above_hull_meV_per_atom": 37}, "notes_on_the_results": {"notes": ["The magnetic order is undecided, since no order with opposed spins was tried. The values are for parallel spins. The moment lies between the atoms. DFT often gives a metal weak moments that the real one lacks, so this one's may not be real."]}}